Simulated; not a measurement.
{"formula": "FeTiWO6", "space_group": "P4_2nm", "property": "electronic permittivity and Born charges", "method": {"name": "HSE06 perturbation theory, with the ions held, on the structure from r²SCAN+U (U = 2.5 eV on Fe, 1.4 eV on Ti and 3 eV on W), in its magnetic order and averaged over that order's domains", "program": "dft", "known_error": "In our tests of HSE06 on 15 magnetic insulators, beside four in which it gave no value or didn't finish, the electronic permittivity was typically 6% from the measured one, and no crystal's mean error was much over 10%, except in two compounds of Eu, whose values were 20 and 51% too high."}, "notes": ["The indices and the reflectance, at normal incidence, hold well below the gap and above the vibrations, and the polarisability is by Clausius and Mossotti's relation. A single permittivity is a mean over directions, and the single index and the reflectance follow from the mean electronic permittivity. The principal indices are listed lowest first, and the birefringence is their spread.", "Tensors have x along a and y in the plane of a and b, and a Born tensor is that of the atom at its site's listed position, with a row for each direction of the field. An element's sites are numbered in the structure's order.", "The structure's stability wasn't tested in HSE06.", "The values leave out spin–orbit coupling.", "The remaining notes are on the crystal's structure and ground state.", "In our tests on oxides, the gap in r²SCAN with a U missed measured ones by 0.5 eV on average, and was about as often too wide as too narrow.", "r²SCAN+U can choose the wrong magnetic order, or give one to a crystal that really has none."], "caution": "Some of these results are doubtful; see the notes after them.", "values": {"electronic_permittivity": 6.19, "refractive_index": 2.49, "principal_refractive_indices": [2.426, 2.426, 2.611], "birefringence": 0.186, "reflectance_below_the_gap": 0.182, "electronic_polarisability_Å3_per_formula_unit": 14.9, "electronic_permittivity_tensor": [[5.88, 0, 0], [0, 5.88, 0], [0, 0, 6.82]], "born_charges_e": [{"site": "Fe", "mean": 2.19, "tensor": [[2.61, -0.66, 0], [-0.66, 2.61, 0], [0, 0, 1.35]]}, {"site": "Ti", "mean": 6.77, "tensor": [[6.52, -0.89, 0], [-0.89, 6.52, 0], [0, 0, 7.28]]}, {"site": "W", "mean": 8.94, "tensor": [[8.61, -1.1, 0], [-1.1, 8.61, 0], [0, 0, 9.59]]}, {"site": "O1", "mean": -2.86, "tensor": [[-2.13, -0.85, 0.32], [-0.85, -2.13, 0.32], [0.3, 0.3, -4.33]]}, {"site": "O2", "mean": -2.99, "tensor": [[-3.22, -1.83, -1.12], [-1.83, -3.22, -1.12], [-0.57, -0.57, -2.53]]}, {"site": "O3", "mean": -3.1, "tensor": [[-3.53, -2.2, 0.81], [-2.2, -3.53, 0.81], [0.42, 0.42, -2.26]]}]}, "structure": {"cell": {"a": 4.691, "c": 8.964}, "sites": [["Fe", "2a", 0, 0, 0], ["Ti", "2a", 0, 0, 0.3294], ["W", "2a", 0, 0, 0.6687], ["O", "4c", 0.1867, 0.1867, 0.5022], ["O", "4c", 0.2066, 0.2066, 0.8152], ["O", "4c", 0.2109, 0.2109, 0.1779]], "relaxed_in": "r²SCAN+U (U = 2.5 eV on Fe, 1.4 eV on Ti and 3 eV on W)", "starting_structure": "a calculated one from the Alexandria database"}, "ground_state": {"method": "r²SCAN+U", "program": "dft", "energy_above_hull_meV_per_atom": 33, "magnetic_order": "antiferromagnetic"}, "notes_on_the_results": {"notes": ["Where the gap without exact exchange is narrow or closed, as it is here, HSE06's electronic permittivity can be far off."]}, "run_times": {"this_property": ["HSE06 single point (36 atoms, 24 k-points, spin-polarised): 19 min on 16 vCPUs (Intel Xeon).", "HSE06 DFPT permittivity and Born charges with their ground state (36 atoms, 24 k-points, further k-points of its own for the field's response, spin-polarised): 16 min on 32 vCPUs (AMD EPYC).", "Together these used 14 vCPU-hours."]}}